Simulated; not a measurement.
{"formula": "Mg2Au5", "space_group": "C2/c", "property": "plasma frequency and Fermi velocity", "method": {"name": "r²SCAN", "program": "The DFT code and BoltzTraP2 26.3.1", "known_error": "In our tests on 28 metals, its plasma frequencies missed the measured ones by 13% in the median and were mostly too high, most of all in the magnets Fe and FeSn, at 1.7 and 2.6 times the measured."}, "notes": ["BoltzTraP2 interpolated the bands from 5121 irreducible k-points. The sums over the Fermi surface are at 300 K, without spin–orbit coupling. The plasma frequency is Drude's, unscreened. All electrons are taken to have one mean free path λ, which isn't calculated. Correlations that make electrons heavier are left out."], "structure": {"cell": {"a": 13.149, "b": 4.953, "c": 7.508, "beta": 93.09}, "sites": [["Mg", "8f", 0.0803, 0.1897, 0.1016], ["Au", "4e", 0, 0.6889, 0.25], ["Au", "8f", 0.1323, 0.3082, 0.4572], ["Au", "8f", 0.2134, 0.1816, 0.8174]], "relaxed_in": "r²SCAN", "starting_structure": "a calculated one from the Alexandria database"}, "values": {"plasma_frequency_eV": 6.25, "rms_fermi_velocity_1e5_m_per_s": 10.1, "resistivity_times_mean_free_path_1e-16_ohm_m2": 13.3, "lowest_plasma_frequency_eV": 5.7, "highest_plasma_frequency_eV": 6.54, "resistivity_times_mean_free_path_along_best_axis_1e-16_ohm_m2": 12.2, "resistivity_times_mean_free_path_along_worst_axis_1e-16_ohm_m2": 15.9}, "ground_state": {"method": "r²SCAN", "program": "dft", "energy_above_hull_meV_per_atom": 34, "magnetic_order": "none"}, "notes_on_the_results": {"notes": ["The plasma frequency is 6.54 eV along [101], 6.48 along b and 5.70 at 29° from c, with a root mean square of 6.25. On their own k-mesh, these sums have 0.25 states per eV and atom at the Fermi level.", "The resistivity times λ is 12.2 × 10⁻¹⁶ Ω m² along b, 12.4 at 4° from [101] and 15.9 at 24° from c, with a harmonic mean of 13.3."]}, "run_times": {"this_property": ["r²SCAN single point with band energies, 17 runs (14 atoms, 192 k-points): from 14 s (bands at 248 k-points) to 90 s (bands at 732 k-points) on 16 vCPUs, summing to 13 min.", "BoltzTraP2, band interpolation and Boltzmann transport, 4 runs (14 atoms, 8 bands): from 12 s (94 irreducible k-points) to 24 s (1,815 irreducible k-points) on 4 vCPUs (Intel Xeon), summing to 64 s.", "BoltzTraP2, band interpolation and Boltzmann transport (14 atoms, 8 bands, 5,121 irreducible k-points): 59 s on 32 vCPUs (AMD EPYC).", "Together these used 4.1 vCPU-hours."]}}